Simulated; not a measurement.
{"series": "Capture at the levels of Fe_Ti in anatase TiO₂", "what_changes": "the charge", "about": "These values are gathered from the members' own records, and the series may have further members that aren't given here. A pair of members is compared in the methods that have both. The methods disagree on it if two put it in opposite orders, each by more than any stated margin, and it's otherwise too close to tell if one is within that margin. Signs are counted likewise. A percentage is null where the mean size is within the margin. Agreement between methods doesn't show that they're right.", "quantities": [{"quantity": "the level above the valence band, in eV", "methods_and_checks": ["DFT, in supercells of 120 to 224 sites, with the screened hybrid HSE06, r²SCAN with 1/ε∞ of exact exchange (DD-r²SCAN), the middle-range hybrid HISS and plain r²SCAN. Each has its own band edges and its own curves, along the line between the two charges' minima. A small v is a vacancy. HSE06's levels passed their lab check, missing 55 measured ones, mostly in Si, Ge and GaN, by 0.13 eV on average (10% of the gap), while HISS's and r²SCAN's failed it. HSE06's differences within a host missed by 0.14 eV, nearly their own mean size, its only three in oxides were about 0.4 eV too shallow, and no gate oxide or silicon nitride was checked."], "members": [{"member": "(+2/+1)", "note": "Its own record has further notes. The search for starts, in HSE06 or r²SCAN, met a state well under its own lowest Fe_Ti(+2), at this charge or another, in which the host had rearranged further or another defect had formed. That state wasn't taken as a start. The search for starts, in HSE06 or r²SCAN, met a state well under its own lowest Fe_Ti(+1), at this charge or another, in which the host had rearranged further or another defect had formed. That state wasn't taken as a start.", "HSE06": 0.74, "HISS": 1.26, "r²SCAN": 0.1}, {"member": "(+1/0)", "note": "Its own record has further notes. The search for starts, in HSE06 or r²SCAN, met a state well under its own lowest Fe_Ti(+1), at this charge or another, in which the host had rearranged further or another defect had formed. That state wasn't taken as a start.", "HSE06": 0.9, "DD-r²SCAN": 1.05, "HISS": 1.02, "r²SCAN": 0.91}, {"member": "(0/-1)", "HSE06": 1.11, "DD-r²SCAN": 1.22, "HISS": 1.25, "r²SCAN": 1.02}, {"member": "(-1/-2)", "note": "It's outside the gap in r²SCAN.", "HSE06": 3.63, "DD-r²SCAN": 3.92, "HISS": 4.02, "r²SCAN": 2.72}]}, {"quantity": "the mean of the two charges' relaxation energies, in eV", "methods_and_checks": ["DFT, in supercells of 120 to 224 sites, with the screened hybrid HSE06, r²SCAN with 1/ε∞ of exact exchange (DD-r²SCAN), the middle-range hybrid HISS and plain r²SCAN. Each has its own band edges and its own curves, along the line between the two charges' minima. A small v is a vacancy. These missed their lab check: 20 in HSE06, mostly in GaN, were too large by 0.17 eV on average (53% of their mean), as an offset and not a factor, though changes within a host were good to 28%."], "members": [{"member": "(+2/+1)", "note": "Its own record has further notes. r²SCAN's rests on an extended curve.", "HSE06": 1.09, "DD-r²SCAN": 1.12, "HISS": 1.32, "r²SCAN": 0.77}, {"member": "(+1/0)", "note": "Its own record has further notes.", "HSE06": 1.01, "HISS": 1.1, "r²SCAN": 0.88}, {"member": "(0/-1)", "HSE06": 1.16, "DD-r²SCAN": 1.12, "HISS": 1.24, "r²SCAN": 1.02}, {"member": "(-1/-2)", "note": "HSE06's and DD-r²SCAN's rest on an extended curve.", "HSE06": 0.66, "DD-r²SCAN": 0.58, "HISS": 0.86, "r²SCAN": 0.29}]}, {"quantity": "the classical barrier to capturing an electron, in eV, where the level is in the gap and the curves give one under 2.5", "methods_and_checks": ["DFT, in supercells of 120 to 224 sites, with the screened hybrid HSE06, r²SCAN with 1/ε∞ of exact exchange (DD-r²SCAN), the middle-range hybrid HISS and plain r²SCAN. Each has its own band edges and its own curves, along the line between the two charges' minima. A small v is a vacancy. These missed their lab check: half of 16 in HSE06 were 0.12 to 2.3 eV where the measured activation energy is under 0.09, so a high one doesn't show that the real capture is slow."], "members": [{"member": "(+2/+1)", "note": "Its own record has further notes. HSE06's, DD-r²SCAN's and HISS's rest on an extended curve."}, {"member": "(+1/0)", "note": "Its own record has further notes. HSE06's, DD-r²SCAN's, HISS's and r²SCAN's rest on an extended curve."}, {"member": "(0/-1)", "r²SCAN": 0.05}, {"member": "(-1/-2)", "note": "DD-r²SCAN's rests on an extended curve.", "HISS": 0.05}]}, {"quantity": "the classical barrier to capturing a hole, in eV, where the level is in the gap and the curves give one under 2.5", "methods_and_checks": ["DFT, in supercells of 120 to 224 sites, with the screened hybrid HSE06, r²SCAN with 1/ε∞ of exact exchange (DD-r²SCAN), the middle-range hybrid HISS and plain r²SCAN. Each has its own band edges and its own curves, along the line between the two charges' minima. A small v is a vacancy. These missed their lab check: half of 16 in HSE06 were 0.12 to 2.3 eV where the measured activation energy is under 0.09, so a high one doesn't show that the real capture is slow."], "members": [{"member": "(+2/+1)", "note": "Its own record has further notes. HSE06's, DD-r²SCAN's and r²SCAN's rest on an extended curve.", "HSE06": 0.02, "DD-r²SCAN": 0.0, "HISS": 0.0}, {"member": "(+1/0)", "note": "Its own record has further notes. DD-r²SCAN's, HISS's and r²SCAN's rest on an extended curve.", "HSE06": 0.0, "DD-r²SCAN": 0.01, "HISS": 0.0, "r²SCAN": 0.0}, {"member": "(0/-1)", "note": "DD-r²SCAN's, HISS's and r²SCAN's rest on an extended curve.", "HSE06": 0.0, "DD-r²SCAN": 0.01, "HISS": 0.0, "r²SCAN": 0.0}, {"member": "(-1/-2)", "note": "HSE06's is over 2.5."}]}]}